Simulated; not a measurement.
{"material": "amorphous LaNbO₄ on Si", "family": "amorphous insulators on silicon, germanium and other cubic channels", "design": {"channel": "Si", "host": "Nb", "guest": "La", "share": 0.5, "nitrogen": 0}, "what": "one cell of amorphous LaNbO₄", "formula": "La16Nb16O64", "method": "Quenched from the melt with the learned potential PET-MAD, which also gave the vibrations, and relaxed with its cell in r²SCAN (our DFT code). The gap with vibrations is from one snapshot, so its difference from the gap at rest is noisy. A gap is at Γ. It passes over one filled level for every 20 anions, and up to as many empty ones that are spread over fewer than ten atoms. The number of empty levels that are passed over is 1 in r²SCAN, 1 in HSE06, and in dielectric-dependent PBE0 1 at rest and 2 in the snapshot. So those four gaps may not all end on the same level. With 1 empty level passed over in each, and the same filled ones, the gaps would be 3.80, 4.86, 5.52 and 5.36 eV. Our DFT code is version 0.2.0, and VASP is version 6.6.1, in our patched build r10. PET-MAD gives forces in two ways, as the gradient of its energy and by a quicker direct prediction, which needn't agree with it. This cell was quenched with the gradient, and the glasses in the method's own check against measurements with the direct forces. The optical permittivity is from r²SCAN in VASP.", "check_against_measurements": {"summary": "This method failed its check, against internal photoemission from one group on 12 channels and photoemission from seven groups on silicon. Between channels, a change in the insulator's conduction edge over the channel's valence edge was 0.68 eV off (root mean square), where 0.5 was allowed and predicting no change gives 0.70. A change of insulator was 0.69 eV off for electrons, against 0.64, and 0.87 for holes, against 0.92. Without silica, both were about twice as far off as predicting no change. Against internal photoemission, the conduction edges of insulators other than silica lay 0.5 eV too low on silicon, on average, and 0.5 eV too high on germanium. Barriers for holes were 0.7 eV too high on average, and Al₂O₃'s and HfO₂'s on silicon 0.9 to 2.3 eV too high. Nine of the alloy channels weren't compared, SiGe among them. The channel's gap, which the barrier for electrons subtracts, is unchecked, as are the density, the permittivity and the bonds.", "properties": {}}, "caveats": ["By our own rule, a cell is partly crystallised if its cations' strongest Bragg peak is over half a perfect crystal's. Glassy ones have 0.15 to 0.4 of it, and some lie between.", "The hybrid's gaps of these glasses can miss those of real films by about 2 eV either way. Silica's is 9.9 eV against a measured 8.9 (Afanas'ev and Stesmans, 2000)."], "quench_ps": 14.1, "partly_crystallised": false, "density_g_cm3": 5.109, "optical_permittivity_zz": 4.205, "gap_ev": {"r2scan": 3.8, "hse06": 4.86, "dielectric_dependent_pbe0": 5.515, "dielectric_dependent_pbe0_with_vibrations": 5.507}, "cations": {"La": {"anions_around": 7.312, "median_bond_angstrom": 2.492}, "Nb": {"anions_around": 5.5, "median_bond_angstrom": 1.945}}, "largest_force_left_ev_angstrom": 0.039, "structure_from_learned_potential": {"lattice_angstrom": [[11.698, 0.0, 0.0], [0.0, 11.698, 0.0], [0.0, 0.0, 11.698]], "sites_fractional": [["O", 0.8484, 0.6665, 0.2119], ["O", 0.7666, 0.2369, 0.9269], ["La", 0.7809, 0.9771, 0.6713], ["La", 0.5325, 0.5441, 0.701], ["O", 0.2579, 0.6283, 0.8702], ["O", 0.0221, 0.1969, 0.9918], ["O", 0.1091, 0.6223, 0.1953], ["O", 0.6207, 0.0147, 0.7907], ["Nb", 0.6126, 0.3308, 0.9595], ["La", 0.7995, 0.5662, 0.5292], ["O", 0.4479, 0.0952, 0.5385], ["Nb", 0.323, 0.4883, 0.9093], ["O", 0.6176, 0.3387, 0.7915], ["La", 0.4137, 0.3418, 0.171], ["O", 0.8355, 0.2707, 0.1481], ["O", 0.1854, 0.6364, 0.4663], ["La", 0.1196, 0.4167, 0.1673], ["O", 0.7506, 0.1387, 0.3781], ["O", 0.3862, 0.9531, 0.8756], ["O", 0.5366, 0.2655, 0.4229], ["Nb", 0.0677, 0.7871, 0.5008], ["O", 0.4711, 0.7605, 0.6739], ["O", 0.9392, 0.3764, 0.8464], ["Nb", 0.5686, 0.4229, 0.426], ["Nb", 0.5126, 0.7116, 0.999], ["O", 0.2013, 0.0993, 0.4877], ["La", 0.8093, 0.276, 0.7188], ["O", 0.2698, 0.4485, 0.3064], ["O", 0.1629, 0.0158, 0.0864], ["O", 0.5599, 0.0368, 0.3132], ["O", 0.9507, 0.659, 0.6663], ["O", 0.3094, 0.3161, 0.5558], ["La", 0.2661, 0.1388, 0.9283], ["Nb", 0.5336, 0.9943, 0.9224], ["Nb", 0.3091, 0.5797, 0.3867], ["O", 0.5863, 0.8099, 0.9037], ["O", 0.4758, 0.584, 0.9056], ["La", 0.2844, 0.8102, 0.7764], ["O", 0.1556, 0.9777, 0.8276], ["O", 0.3376, 0.1913, 0.3125], ["Nb", 0.2251, 0.333, 0.707], ["Nb", 0.2672, 0.085, 0.1912], ["La", 0.507, 0.1942, 0.7125], ["Nb", 0.904, 0.2979, 0.0027], ["O", 0.6801, 0.1578, 0.6071], ["O", 0.6341, 0.429, 0.5792], ["O", 0.4549, 0.3751, 0.9714], ["O", 0.5415, 0.4584, 0.2678], ["O", 0.6919, 0.4567, 0.0031], ["O", 0.9297, 0.6124, 0.8713], ["O", 0.0099, 0.8221, 0.0562], ["O", 0.3451, 0.6887, 0.2816], ["O", 0.6194, 0.6538, 0.5105], ["O", 0.6434, 0.949, 0.5197], ["Nb", 0.3304, 0.1804, 0.4718], ["La", 0.9909, 0.9932, 0.9576], ["O", 0.9177, 0.097, 0.7404], ["O", 0.3858, 0.7849, 0.0589], ["Nb", 0.6195, 0.1026, 0.4488], ["O", 0.9493, 0.4389, 0.0664], ["O", 0.5947, 0.9648, 0.069], ["O", 0.9003, 0.4376, 0.6406], ["O", 0.284, 0.4805, 0.065], ["O", 0.8432, 0.848, 0.8532], ["O", 0.9754, 0.9055, 0.5511], ["O", 0.1829, 0.8339, 0.6072], ["O", 0.5981, 0.264, 0.1105], ["O", 0.4366, 0.519, 0.4786], ["O", 0.297, 0.1819, 0.7381], ["O", 0.4964, 0.1541, 0.9109], ["O", 0.2257, 0.2404, 0.1285], ["O", 0.2898, 0.9426, 0.2676], ["O", 0.1377, 0.4857, 0.7165], ["O", 0.8359, 0.9845, 0.0874], ["O", 0.9627, 0.4886, 0.3072], ["La", 0.7639, 0.4643, 0.1918], ["Nb", 0.9829, 0.6427, 0.2916], ["O", 0.0928, 0.2615, 0.669], ["O", 0.7231, 0.5948, 0.7606], ["O", 0.374, 0.4339, 0.7495], ["La", 0.8058, 0.8, 0.0598], ["O", 0.6126, 0.7036, 0.1205], ["La", 0.1822, 0.8031, 0.1477], ["La", 0.4731, 0.8647, 0.2444], ["Nb", 0.9874, 0.5047, 0.7596], ["La", 0.7116, 0.1087, 0.1751], ["O", 0.4713, 0.8212, 0.4358], ["O", 0.2234, 0.348, 0.8783], ["O", 0.3883, 0.0789, 0.0985], ["O", 0.0809, 0.8051, 0.3416], ["La", 0.0965, 0.053, 0.6541], ["O", 0.748, 0.7831, 0.6426], ["O", 0.9456, 0.6778, 0.4499], ["Nb", 0.5688, 0.7971, 0.552], ["Nb", 0.8319, 0.7089, 0.7683], ["O", 0.7262, 0.4513, 0.384]]}, "structure_after_r2scan": {"lattice_angstrom": [[11.509, 0.625, 0.12], [0.625, 11.002, -0.398], [0.12, -0.398, 12.203]], "sites_fractional": [["O", 0.832, 0.7982, 0.2512], ["O", 0.7576, 0.2338, 0.935], ["La", 0.7874, 0.9546, 0.6572], ["La", 0.5296, 0.5392, 0.7044], ["O", 0.2785, 0.6648, 0.8931], ["O", 0.0211, 0.2144, 0.9821], ["O", 0.0525, 0.6799, 0.1748], ["O", 0.6043, 0.9974, 0.802], ["Nb", 0.5941, 0.3141, 0.9694], ["La", 0.8441, 0.5518, 0.5129], ["O", 0.4418, 0.0947, 0.5258], ["Nb", 0.3278, 0.5058, 0.9345], ["O", 0.5922, 0.3283, 0.8111], ["La", 0.4215, 0.3204, 0.2053], ["O", 0.8269, 0.2742, 0.1409], ["O", 0.2119, 0.6841, 0.4535], ["La", 0.1102, 0.4533, 0.1727], ["O", 0.7585, 0.1022, 0.3766], ["O", 0.3832, 0.9448, 0.8946], ["O", 0.5386, 0.2525, 0.4005], ["Nb", 0.0812, 0.8308, 0.4962], ["O", 0.4628, 0.7609, 0.6601], ["O", 0.8985, 0.3812, 0.8522], ["Nb", 0.5808, 0.414, 0.4411], ["Nb", 0.5889, 0.6403, 0.0072], ["O", 0.1896, 0.0906, 0.4894], ["La", 0.7768, 0.2902, 0.7218], ["O", 0.2724, 0.4689, 0.3062], ["O", 0.1632, 0.0254, 0.0725], ["O", 0.5692, 0.0113, 0.304], ["O", 0.9256, 0.6265, 0.6735], ["O", 0.2705, 0.327, 0.5533], ["La", 0.2379, 0.1693, 0.9317], ["Nb", 0.5203, 0.0082, 0.9373], ["Nb", 0.3381, 0.6028, 0.3763], ["O", 0.6944, 0.715, 0.9228], ["O", 0.4931, 0.5624, 0.9001], ["La", 0.2749, 0.8269, 0.7761], ["O", 0.1511, 0.0108, 0.8225], ["O", 0.3141, 0.179, 0.3148], ["Nb", 0.2368, 0.3622, 0.7113], ["Nb", 0.2662, 0.0797, 0.1734], ["La", 0.5008, 0.1728, 0.7129], ["Nb", 0.8876, 0.319, 0.001], ["O", 0.6707, 0.1276, 0.5979], ["O", 0.61, 0.3751, 0.5902], ["O", 0.4387, 0.3984, 0.0226], ["O", 0.5389, 0.4643, 0.2905], ["O", 0.6629, 0.4596, 0.0231], ["O", 0.9223, 0.6053, 0.8691], ["O", 0.0615, 0.8115, 0.9794], ["O", 0.3517, 0.6834, 0.25], ["O", 0.6374, 0.6075, 0.5078], ["O", 0.6365, 0.9098, 0.5006], ["Nb", 0.3097, 0.1757, 0.4682], ["La", 0.9709, 0.9994, 0.9249], ["O", 0.8978, 0.1006, 0.7454], ["O", 0.4586, 0.7462, 0.0543], ["Nb", 0.6206, 0.0825, 0.4371], ["O", 0.9227, 0.4687, 0.0769], ["O", 0.6058, 0.9562, 0.0538], ["O", 0.913, 0.3988, 0.6276], ["O", 0.2459, 0.5478, 0.0692], ["O", 0.8501, 0.847, 0.8209], ["O", 0.9699, 0.9573, 0.5516], ["O", 0.1793, 0.8724, 0.614], ["O", 0.5946, 0.2334, 0.1036], ["O", 0.4357, 0.5185, 0.4889], ["O", 0.2939, 0.1902, 0.7339], ["O", 0.4788, 0.1789, 0.9145], ["O", 0.2184, 0.2662, 0.1367], ["O", 0.3099, 0.927, 0.2249], ["O", 0.1382, 0.5181, 0.7198], ["O", 0.8577, 0.9536, 0.0673], ["O", 0.9252, 0.5558, 0.3147], ["La", 0.7471, 0.4714, 0.2159], ["Nb", 0.9606, 0.7238, 0.3052], ["O", 0.0857, 0.3065, 0.7389], ["O", 0.7248, 0.5392, 0.7457], ["O", 0.3736, 0.4319, 0.7578], ["La", 0.8942, 0.7413, 0.0366], ["O", 0.6548, 0.6619, 0.1499], ["La", 0.2207, 0.7732, 0.0909], ["La", 0.503, 0.822, 0.2368], ["Nb", 0.9837, 0.4777, 0.7525], ["La", 0.7332, 0.0763, 0.1744], ["O", 0.4664, 0.7555, 0.422], ["O", 0.2268, 0.3838, 0.8936], ["O", 0.3911, 0.0922, 0.0839], ["O", 0.07, 0.8526, 0.3453], ["La", 0.0837, 0.0931, 0.6632], ["O", 0.7161, 0.7581, 0.6538], ["O", 0.9632, 0.7208, 0.4743], ["Nb", 0.564, 0.7684, 0.5397], ["Nb", 0.7961, 0.691, 0.779], ["O", 0.7407, 0.4114, 0.3974]]}, "run_times": ["r²SCAN and HSE06 on the channel's crystal in our DFT code (8 atoms): 26 s on 16 vCPUs (Intel Xeon).", "melt and quench of the insulator on the channel with PET-MAD, 10 runs (212 atoms): 579 to 1,297 s each on 16 vCPUs (AMD EPYC, Intel Xeon).", "r²SCAN relaxation of the stack in our DFT code, 10 runs (212 atoms): 162 to 468 s each on 16 vCPUs (AMD EPYC, Intel Xeon).", "melt, quench and vibrations of the glass with PET-MAD, on its energy's gradient, 6 runs (96 atoms): 1,839 to 2,223 s each on 4 vCPUs (Intel Xeon).", "r²SCAN relaxation of the glass in our DFT code, 6 runs (96 atoms): 202 to 1,079 s each on 16 vCPUs (AMD EPYC, Intel Xeon).", "levels of the glass in our DFT code, once with HSE06 and twice with dielectric-dependent PBE0, 6 runs (96 atoms): 278 to 300 s each on 16 vCPUs (AMD EPYC)."]}